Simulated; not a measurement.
{"formula": "MnRh6Sn", "space_group": "P4/mmm", "property": "altermagnetism and spin splitting", "method": {"name": "r²SCAN", "program": "our DFT code", "known_error": "Its classing of a given order agreed with a second analysis for all 137 antiferromagnets in our tests, so it is as sure as the calculated order and structure."}, "notes": ["In the calculated order, spins are opposed in half of the Mn–Mn pairs at 3.87 Å and in all at 5.48 Å. The real crystal's pattern can be another.", "The values leave out spin–orbit coupling.", "The remaining notes are on the crystal's structure and ground state.", "r²SCAN can give a metal moments that are too large, or that the real one lacks, and can choose the wrong order."], "values": {"is_altermagnet": false, "largest_spin_moment_within_a_sphere_μB": 3.63}, "structure": {"cell": {"a": 3.872, "c": 7.674}, "sites": [["Mn", "1a", 0, 0, 0], ["Rh", "1c", 0.5, 0.5, 0], ["Rh", "1d", 0.5, 0.5, 0.5], ["Rh", "4i", 0, 0.5, 0.2394], ["Sn", "1b", 0, 0, 0.5]], "relaxed_in": "r²SCAN", "starting_structure": "a calculated one from the Alexandria database"}, "ground_state": {"method": "r²SCAN", "program": "our DFT code", "energy_above_hull_meV_per_atom": 65, "magnetic_order": "antiferromagnetic"}, "repeats": [{"of": "an analysis of altermagnetism", "report": ["VASP calculated it again in r²SCAN, from its magnetic order and with no atom moved. The largest moment in an atom's sphere is 3.64 μB, where it was 3.63.", "Spin symmetry: it isn't an altermagnet, since a translation takes one spin's atoms to the other's, which makes the two spins' bands the same at every k-point. None of the orders that the ground state searched is one.", "VASP made no search of its own for magnetic orders."], "run_times": {"this_calculation": ["VASP, r²SCAN single point (16 atoms, 24 k-points, spin-polarised, light settings): 12 min on 4 vCPUs (AMD EPYC).", "VASP, r²SCAN single point (16 atoms, 192 k-points, spin-polarised): 23 min on 16 vCPUs (Intel Xeon).", "Together these used 6.9 vCPU-hours."]}}], "notes_on_the_results": {"notes": ["It isn't an altermagnet, since a translation takes one spin's atoms to the other's, which makes the two spins' bands the same at every k-point. None of the orders that were searched is one."]}}